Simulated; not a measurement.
{"formula": "Sc3In2Al", "space_group": "P4/mmm", "property": "phonon-limited electrical resistivity", "method": {"name": "Harmonic phonons and their coupling to each spin's electrons by linear response in PBEsol, without spin–orbit coupling, and then the Boltzmann equation with the spins held in the ground state's order, whose result our own script scales to the converged plasma energies", "program": "dft", "known_error": "It leaves out magnons and disorder of the spins, and in our tests it gave 0.24 to 0.79 times the measured resistivities of seven magnets that are ordered at 300 K, and Fe's current a polarisation of 21%, against 77% measured in a film (arXiv:2412.20531)."}, "notes": ["In and Al are ordered here on sites with like surroundings, over which a real sample may mix them at random. The resistivity is the ordered model's. Scattering by disorder is left out, and can far outweigh the phonons', so the disordered alloy's may be many times higher.", "The mesh of phonons stands for a supercell 13 Å wide.", "The resistivity that is given without an axis is the inverse of the conductivity's mean over directions, any mean free path is a mean too, and each plasma energy a root mean square.", "Magnons and disorder of the spins are left out. They add to the resistivity and mix the two spins' currents, the more so the nearer the ordering temperature is, which isn't calculated here.", "A magnet's phonons are interpolated plainly, with no correction from the mesh for the Fermi surface, which can put λ a fifth or more off.", "These numbers are for spins that are held in order, which can itself make directions differ. If the real crystal orders only below 300 K, or not at all, then at 300 K its current isn't polarised, and any disordered moments may scatter more than the phonons do.", "It's in PBEsol since we don't run r²SCAN's linear response on magnets.", "The remaining notes are on the crystal's structure and ground state.", "r²SCAN can give a metal moments that are too large, or that the real one lacks, and can choose the wrong order."], "caution": "Some of these results are doubtful; see the notes after them.", "structure": {"cell": {"a": 3.152, "c": 12.867}, "sites": [["Sc", "1a", 0, 0, 0], ["Sc", "2g", 0, 0, 0.3447], ["In", "2h", 0.5, 0.5, 0.1712], ["Al", "1d", 0.5, 0.5, 0.5]], "relaxed_in": "r²SCAN", "starting_structure": "a calculated one from the Alexandria database"}, "values": {"resistivity_300K_microohm_cm": 29, "resistivity_by_axis_300K_microohm_cm": {"a": 25, "c": 48}, "current_weighted_mean_free_path_300K_nm": 7.2, "size_of_the_currents_spin_polarisation_percent": 0, "carriers_by_spin": {"each": {"plasma_energy_eV": 2.4, "states_at_fermi_level_per_eV_per_atom": 0.29, "electron_phonon_coupling_lambda": 0.26, "transport_electron_phonon_coupling": 0.28}}}, "ground_state": {"method": "r²SCAN", "program": "dft", "energy_above_hull_meV_per_atom": 7, "magnetic_order": "antiferromagnetic", "kind_of_order_is_decided_in_this_method": false}, "notes_on_the_results": {"notes": ["The values aren't for the structure given, but for the one to which it relaxes again in PBEsol, where its volume is 3.0% smaller. The moments within its atoms' spheres are 41% below the ground state's.", "The two spins conduct alike along every direction, so the current isn't polarised.", "Any mean free path isn't scaled to the converged plasma energies, and its convergence wasn't checked. With an eighth of the points on the mesh for the Fermi surface, the resistivity differs by up to 6%. For any spin that carries much of the current, the full mesh's density of states is within 3% of the converged one. The phonons' own mesh wasn't refined. At q = (0, 0, 0.25), q = (0.5, 0, 0.25) and q = (0.5, 0.5, 0.25) in the reciprocal axes of the cell that is given, where a distortion would double the magnetic cell, the phonons are merely interpolated, so an instability there could be missed.", "The remaining notes are on the crystal's structure and ground state.", "The magnetic order is undecided, since the lowest states are too close to rank with confidence."]}, "run_times": {"this_property": ["PBEsol single point, 2 runs (12 atoms, spin-polarised): 11 s (49 k-points) and 51 s (484 k-points) on 4 vCPUs (Intel Xeon).", "PBEsol relaxation, 2 runs (12 atoms, spin-polarised, 6 steps): 10 s (144 k-points) and 13 s (484 k-points) on 16 vCPUs.", "PBEsol DFPT electron–phonon coupling with its ground state and Boltzmann resistivity (12 atoms, 432 k-points, 16-point q-mesh, 8,192-point fine k- and q-mesh, spin-polarised): 83 min on 60 vCPUs (Intel Xeon).", "Together these used 83 vCPU-hours."]}}